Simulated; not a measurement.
{"formula": "Na(O2)F2", "space_group": "P-1", "property": "band gap", "method": {"name": "HSE06, without phonons or spin–orbit coupling", "program": "dft", "known_error": "We have no test on such magnets, and in our tests on 44 magnetic insulators of 3d metals HSE06 missed the measured gap by 0.7 eV on average."}, "notes": ["Whether the gap is direct is judged in the zone of the magnetic cell, which is twice as large as the crystal's primitive cell and folds its bands.", "The remaining notes are on the crystal's structure and ground state.", "r²SCAN+rVV10 can choose the wrong magnetic order, or give one to a crystal that really has none."], "structure": {"cell": {"a": 3.367, "b": 3.407, "c": 6.033, "alpha": 90.37, "beta": 98.27, "gamma": 115.88}, "sites": [["Na", "1a", 0, 0, 0], ["O", "2i", 0.1589, 0.6564, 0.4912], ["F", "2i", 0.4023, 0.6831, 0.1922]], "relaxed_in": "r²SCAN+rVV10", "starting_structure": "a calculated one from the Alexandria database"}, "values": {"band_gap_eV": 1.97, "gap_type": "indirect, but nearly direct", "least_direct_gap_eV": 2.0, "sizes_of_the_largest_moments_within_atomic_spheres_μB": {"O": 0.31}}, "ground_state": {"method": "r²SCAN+rVV10", "program": "dft", "energy_above_hull_meV_per_atom": 36, "band_gap_eV": 1.31, "magnetic_order": "antiferromagnetic"}, "notes_on_the_results": {"notes": ["The remaining notes are on the crystal's structure and ground state.", "The crystal's relaxation began in space group C2/m with 5 atoms in the primitive cell, and didn't keep that symmetry."]}, "run_times": {"this_property": ["HSE06 single point with band energies (10 atoms, 72 k-points, bands at 4 k-points, spin-polarised): 26 s on 16 vCPUs (Intel Xeon)."]}}